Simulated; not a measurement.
{"formula": "C10H13NO2S", "space_group": "P-1", "property": "effective masses", "method": {"name": "r²SCAN+rVV10 without spin–orbit coupling or phonons, as the bare bands' conductivity masses, averaged over each edge's carriers at 300 K", "program": "The DFT code and BoltzTraP2 26.3.1"}, "notes": ["A carrier's mass is the harmonic mean over directions.", "The distance to the next band is the least at one k-point, among the states within 0.1 eV of the edge.", "Values are capped at 50 mₑ. A heavier mass is only rough, and the interpolation's noise can make it far too light.", "Coordinates of k are in the reciprocal axes of the conventional cell.", "The remaining notes are on the crystal's structure and ground state.", "In a crystal of molecules, the gap in r²SCAN+rVV10 was typically 35 to 45% narrower than by G₀W₀ in our tests."], "values": {"electron_mass_mₑ": 5.1, "electron_masses_by_direction_mₑ": {"at 10° from [01−1]": 3.2, "at 17° from [011]": 3.9, "at 2° from the normal to the bc plane": "over 50"}, "electron_density_of_states_mass_mₑ": 6.6, "effective_density_of_conduction_states_at_300_K_per_cm3": 4.3e+20, "conduction_bottom_at": "zone-boundary point k = (0.5, 0, 0)", "distance_to_the_next_conduction_band_eV": 0.13, "hole_mass_mₑ": 9.4, "hole_masses_by_direction_mₑ": {"at 2° from b": 4.0, "at 25° from a": 18, "at 16° from the normal to the ab plane": "over 50"}, "hole_density_of_states_mass_mₑ": 8.9, "effective_density_of_valence_states_at_300_K_per_cm3": 6.6e+20, "valence_top_at": "zone-boundary point k = (0.5, 0.5, 0.5)", "distance_to_the_next_valence_band_eV": 0.19}, "structure": {"cell": {"a": 7.239, "b": 8.222, "c": 9.335, "alpha": 87.37, "beta": 74.75, "gamma": 69.55}, "sites": [["C", "2i", 0.0801, 0.2259, 0.4397], ["C", "2i", 0.0908, 0.0817, 0.6679], ["C", "2i", 0.1086, 0.8096, 0.2655], ["C", "2i", 0.1188, 0.6626, 0.4962], ["C", "2i", 0.1858, 0.0986, 0.5208], ["C", "2i", 0.2117, 0.683, 0.3481], ["C", "2i", 0.2302, 0.5244, 0.5843], ["C", "2i", 0.2818, 0.4392, 0.9848], ["C", "2i", 0.3837, 0.157, 0.8457], ["C", "2i", 0.3681, 0.2671, 0.9744], ["H", "2i", 0.1221, 0.4835, 0.6697], ["H", "2i", 0.1548, 0.2409, 0.3254], ["H", "2i", 0.1318, 0.0997, 0.9806], ["H", "2i", 0.1813, 0.8228, 0.1501], ["H", "2i", 0.2163, 0.5122, 0.8995], ["H", "2i", 0.3297, 0.2391, 0.7586], ["H", "2i", 0.3156, 0.5749, 0.6402], ["H", "2i", 0.2749, 0.5133, 0.0802], ["H", "2i", 0.3381, 0.4114, 0.5133], ["H", "2i", 0.3411, 0.0144, 0.4714], ["H", "2i", 0.366, 0.5966, 0.2964], ["H", "2i", 0.4322, 0.1984, 0.0621], ["H", "2i", 0.5425, 0.0734, 0.7978], ["O", "2i", 0.0993, 0.84, 0.8608], ["O", "2i", 0.4254, 0.8319, 0.6822], ["N", "2i", 0.264, 0.0431, 0.8993], ["S", "2i", 0.228, 0.9309, 0.7765]], "relaxed_in": "r²SCAN+rVV10", "starting_structure": "a measured one from the Crystallography Open Database"}, "ground_state": {"method": "r²SCAN+rVV10", "program": "dft", "energy_above_hull_meV_per_atom": 207, "magnetic_order": "none"}, "notes_on_the_results": {"notes": ["Electrons, whose edge lies at the zone-boundary point k = (0.5, 0, 0): 3.20 mₑ at 10° from [01−1], 3.90 at 17° from [011] and 66 at 2° from the normal to the bc plane, with a harmonic mean of 5.14. Their density-of-states mass, with all bands and valleys, is 6.62 mₑ. At the edge's own wavevector, the next band lies 0.33 eV higher. Among the states within 0.1 eV of the edge, that vertical distance falls to about 0.13 eV.", "Holes, whose edge lies at the zone-boundary point k = (0.5, 0.5, 0.5): 3.99 mₑ at 2° from b, 17.5 at 25° from a and 88 at 16° from the normal to the ab plane, with a harmonic mean of 9.39. Their density-of-states mass, with all bands and valleys, is 8.86 mₑ. At the edge's own wavevector, the next band lies 0.38 eV lower. Among the states within 0.1 eV of the edge, that vertical distance falls to about 0.19 eV.", "The remaining notes are on the crystal's structure and ground state.", "Its volume ends 6% smaller than in the measured structure from which it began. The calculation leaves out thermal and zero-point expansion."], "on_the_method": {"known_error": "We have no test on crystals of molecules or on bands as narrow as its electrons' and holes', whose masses depend strongly on the functional, and whose real carriers often hop as small polarons."}}, "run_times": {"this_property": ["r²SCAN+rVV10 single point with band energies, 4 runs (54 atoms, 24 k-points): from 20 s (bands at 62 k-points) to 36 s (bands at 320 k-points) on 16 vCPUs (AMD EPYC), summing to 2.1 min.", "BoltzTraP2, band interpolation and Boltzmann transport (54 atoms, 7 bands, 320 irreducible k-points): 4 s on 4 vCPUs (Intel Xeon).", "Together these used 34 vCPU-minutes."]}}